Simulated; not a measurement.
{"formula": "C21H16N2", "space_group": "P-1", "property": "relaxed structure and formation energy", "method": {"name": "r²SCAN+rVV10", "program": "dft", "known_error": "On molecular and organic crystals with hydrogen in our tests, none with a Hubbard U, it put 14 formation energies 0.1 eV per atom below their measured enthalpies, and made volumes 5% too small, on average. Its competing phases and elements may have used any of our builds. Put on one zero, their energies agreed within 0.13 meV per atom in nine of ten, but about one magnetic run in fifty ended in another state."}, "notes": ["The hull is built from a list of measured and predicted phases of these elements, in the same method. Most of those were relaxed by a learned potential and then loosely by DFT, which in a few left the potential's cell as it was.", "The formation energy leaves out zero-point energy, which matters with so much hydrogen, and in our tests those of compounds rich in N–H bonds lay 0.06 to 0.19 eV per atom below their measured enthalpies.", "The cohesive energy is relative to free atoms, and not to free molecules.", "An organic compound can lie far above the hull and still keep, since its bonds change only over high barriers.", "The groups are judged by their atoms' distances, and leave out bonds to metals.", "A label such as C1 counts that element's sites, in the structure's order.", "The formation energy is relative to graphite, H₂ molecules and N₂ molecules.", "Our list of phases has no other structure of this formula, so none was compared.", "In a crystal of molecules, the gap in r²SCAN+rVV10 was typically 35 to 45% narrower than by G₀W₀ in our tests."], "values": {"formation_energy_eV_per_atom": 0.038, "energy_above_hull_meV_per_atom": 196, "cohesive_energy_eV_per_atom": 5.32, "band_gap_eV": 3.33, "gap_is_direct": false, "least_direct_gap_eV": 3.41, "density_g_per_cm3": 1.35, "volume_Å3_per_atom": 9.38, "magnetic_order": "none", "covalent_groups_of_non_metals_per_formula_unit": {"C21H16N2": 1}, "dimensions_of_bonding": 0, "is_polar": false, "nearest_neighbours_Å": {"H–N": 1.01, "C–H": 1.08, "C–N": 1.16, "C–C": 1.38}, "neighbours": {"C1": "1 H at 1.10 Å, 1 N at 1.46 Å and 2 C at 1.49 and 1.60 Å", "C2, C5, C6, C7, C8, C9, C10, C15, C16, C17, C18, C19, C20 and C21": "1 H at 1.08 to 1.09 Å and 2 C at 1.38 to 1.39 Å (C–C–C 118 to 121°)", "C3": "1 N at 1.39 Å and 2 C at 1.39 and 1.40 Å", "C4, C12 and C14": "3 C at 1.38 to 1.53 Å", "C11": "4 C at 1.46 to 1.60 Å", "C13": "1 N at 1.16 Å and 1 C at 1.46 Å (N–C–C 178°)", "H1, H2, H3, H4, H6, H7, H8, H9, H10, H11, H12, H13, H14, H15 and H16": "1 C at 1.08 to 1.10 Å", "H5": "1 N at 1.01 Å, facing 1 N at 2.49 Å (N–H···N 117°)", "N1": "1 H at 1.01 Å and 2 C at 1.39 and 1.46 Å (C–N–C 107°)", "N2": "1 C at 1.16 Å"}, "lowest_mixture_of_other_formulas": [{"formula": "C", "share_of_atoms": 0.474}, {"formula": "CH4", "space_group": "I-43m", "share_of_atoms": 0.321, "formation_energy_eV_per_atom": -0.258, "structure_is_from": "the Materials Project"}, {"formula": "NH3", "space_group": "P2_13", "share_of_atoms": 0.205, "formation_energy_eV_per_atom": -0.365, "structure_is_from": "the Materials Project"}], "energy_above_that_mixture_meV_per_atom": 196}, "structure": {"cell": {"a": 7.88, "b": 9.58, "c": 10.107, "alpha": 95.75, "beta": 105.06, "gamma": 91.81}, "sites": [["C", "2i", 0.0007, 0.1784, 0.1284], ["C", "2i", 0.0466, 0.6804, 0.1983], ["C", "2i", 0.0672, 0.729, 0.0779], ["C", "2i", 0.0664, 0.2028, 0.2819], ["C", "2i", 0.0877, 0.3368, 0.3541], ["C", "2i", 0.1095, 0.0866, 0.3539], ["C", "2i", 0.1544, 0.3542, 0.4966], ["C", "2i", 0.1756, 0.104, 0.4964], ["C", "2i", 0.1827, 0.7107, 0.3183], ["C", "2i", 0.1992, 0.2379, 0.568], ["C", "2i", 0.2078, 0.8421, 0.9333], ["C", "2i", 0.221, 0.8065, 0.0791], ["C", "2i", 0.2595, 0.9893, 0.9323], ["C", "2i", 0.3113, 0.746, 0.8575], ["C", "2i", 0.3322, 0.6076, 0.8871], ["C", "2i", 0.3372, 0.7857, 0.3187], ["C", "2i", 0.3576, 0.8337, 0.1976], ["C", "2i", 0.3861, 0.7943, 0.7585], ["C", "2i", 0.4284, 0.5198, 0.8201], ["C", "2i", 0.4843, 0.7071, 0.6929], ["C", "2i", 0.506, 0.5695, 0.7236], ["H", "2i", 0.0518, 0.0796, 0.0939], ["H", "2i", 0.0736, 0.3777, 0.8014], ["H", "2i", 0.0559, 0.4268, 0.2973], ["H", "2i", 0.0932, 0.9822, 0.2981], ["H", "2i", 0.1768, 0.2999, 0.0588], ["H", "2i", 0.1731, 0.4588, 0.5524], ["H", "2i", 0.167, 0.6766, 0.4139], ["H", "2i", 0.2083, 0.0125, 0.5509], ["H", "2i", 0.2522, 0.251, 0.679], ["H", "2i", 0.2758, 0.5691, 0.9645], ["H", "2i", 0.3709, 0.9017, 0.7346], ["H", "2i", 0.4414, 0.8083, 0.413], ["H", "2i", 0.445, 0.4127, 0.8449], ["H", "2i", 0.4168, 0.4987, 0.3267], ["H", "2i", 0.4773, 0.8911, 0.1957], ["H", "2i", 0.4531, 0.2527, 0.3803], ["N", "2i", 0.0466, 0.291, 0.0539], ["N", "2i", 0.2954, 0.107, 0.931]], "relaxed_in": "r²SCAN+rVV10", "before_relaxation": {"source": "a measured one from the Crystallography Open Database", "space_group": "P-1", "cell": {"a": 7.985, "b": 9.792, "c": 10.317, "alpha": 94.73, "beta": 106.02, "gamma": 91.14}, "sites": [["C", "2i", 0.0033, 0.1767, 0.1314], ["C", "2i", 0.0486, 0.6799, 0.1907], ["C", "2i", 0.0671, 0.7296, 0.0727], ["C", "2i", 0.0684, 0.2007, 0.283], ["C", "2i", 0.0873, 0.3314, 0.351], ["C", "2i", 0.1128, 0.088, 0.3572], ["C", "2i", 0.1504, 0.3485, 0.4912], ["C", "2i", 0.1751, 0.1055, 0.4977], ["C", "2i", 0.1847, 0.7065, 0.3087], ["C", "2i", 0.1942, 0.2359, 0.5644], ["C", "2i", 0.2031, 0.8413, 0.9305], ["C", "2i", 0.2186, 0.804, 0.074], ["C", "2i", 0.2549, 0.9863, 0.9297], ["C", "2i", 0.3063, 0.748, 0.8567], ["C", "2i", 0.3277, 0.612, 0.8849], ["C", "2i", 0.3366, 0.7788, 0.3097], ["C", "2i", 0.3549, 0.828, 0.1908], ["C", "2i", 0.3795, 0.7972, 0.7606], ["C", "2i", 0.4216, 0.5269, 0.8186], ["C", "2i", 0.4751, 0.7124, 0.6956], ["C", "2i", 0.4963, 0.5771, 0.7249], ["H", "2i", 0.0502, 0.0878, 0.1013], ["H", "2i", 0.0581, 0.3712, 0.8101], ["H", "2i", 0.0592, 0.4118, 0.2996], ["H", "2i", 0.1026, 0.9966, 0.3101], ["H", "2i", 0.1616, 0.296, 0.0623], ["H", "2i", 0.1638, 0.4395, 0.5374], ["H", "2i", 0.173, 0.6733, 0.3928], ["H", "2i", 0.2029, 0.0248, 0.5478], ["H", "2i", 0.238, 0.2481, 0.663], ["H", "2i", 0.2776, 0.5757, 0.9519], ["H", "2i", 0.3657, 0.8938, 0.7403], ["H", "2i", 0.4316, 0.7963, 0.3943], ["H", "2i", 0.4346, 0.4312, 0.8377], ["H", "2i", 0.437, 0.4815, 0.3195], ["H", "2i", 0.4618, 0.8794, 0.1901], ["H", "2i", 0.4724, 0.2504, 0.3701], ["N", "2i", 0.0477, 0.2878, 0.0579], ["N", "2i", 0.2909, 0.1003, 0.9288]]}}, "measured": ["Measured at 150 K: a = 7.985 Å, b = 9.792 Å, c = 10.317 Å, α = 94.73°, β = 106.02° and γ = 91.14° (Sharma et al., Journal of the American Chemical Society, 2015; COD 4124617). The relaxed volume is 5.2% smaller. In the measured cell, the relaxed fractional coordinates put every atom but H within 0.12 Å of its measured place, and every H within 0.26 Å. A measured place of H is often rough, above all where it was found with X-rays, which hardly see H and put it too near the atom that it is bonded to."], "notes_on_the_results": {"notes": ["DFT reaches this structure both by itself and after a learned potential has taken the relaxation's first steps. No distortion of lower symmetry was looked for, except any that an order of spins or orbitals brings, so the crystal may be unstable against one.", "Its volume ends 5% smaller than in the measured structure from which it began. The calculation leaves out thermal and zero-point expansion.", "The strongest bonds, judged by their lengths, form separate C₂₁H₁₆N₂ groups, and the shortest contact between those is H–H at 2.18 Å. Between atoms other than H it is N–N at 3.09 Å.", "No moments survive from a start with parallel spins.", "The band gap is indirect, from the zone-boundary point k = (0.5, −0.5, 0) to Γ. The least direct gap lies at a point near k = (0, 0.39, 0.08). Here k is in the reciprocal axes of the conventional cell."]}, "run_times": {"relaxation_and_ground_state": ["The learned potential PET-MAD, first guess at the structure, which DFT may not use (78 atoms): 51 s on 4 vCPUs (Intel Xeon).", "r²SCAN+rVV10 single point, 2 runs (78 atoms, spin-polarised): 32 s (12 k-points) and 44 s (18 k-points) on 16 vCPUs (Intel Xeon).", "r²SCAN+rVV10 relaxation, 4 runs (78 atoms): from 17 s (60 k-points, 2 steps) to 72 s (12 k-points, 13 steps) on 16 vCPUs, summing to 2.6 min.", "r²SCAN+rVV10 single point with band energies, 3 runs (78 atoms, 18 k-points): from 18 s (bands at 51 k-points) to 47 s (bands at 80 k-points) on 16 vCPUs, summing to 1.7 min.", "Together these used 92 vCPU-minutes."]}}